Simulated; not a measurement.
{"material": "amorphous SiO₂/largely crystalline HfO₂ with an oxide layer of 50% Sn and 50% Sr", "family": "dipole layers between amorphous silica and largely crystalline hafnia", "design": {"dopant": "Sr", "codopant": "Sn", "share": 50}, "added_cations_1e14_per_cm2": {"Sn": 3.63, "Sr": 3.63}, "method": "Learned potentials made this structure. NEP89 quenched the two films, and PET-MAD relaxed them, and then, with every mass set to 25 u, melted the middle of the stack at 5000 K, held it at 3200 K for 4.5 ps, cooled it to 1400 K in 9 ps and then to 100 K, and relaxed it. r²SCAN at 500 eV (PAW, Γ point, dipole correction) then relaxed it for up to 12 steps, towards 0.12 eV/Å. Atoms tagged 0 stayed where the potentials put them, and those tagged 2 moved as one body. The undoped stacks' and crystalline oxides' values were calculated beforehand in the DFT code, with the same PAW files. A threshold shift is the vacuum step of a blank, which is the same stack with a layer of HfO₂, less this stack's.", "check_against_measurements": "This method missed its check: for six elements, differences between mean shifts were 0.32 V off, where 0.25 was allowed and predicting no change gives 0.44. That supports a large change's direction, and not its size. The other quantities are unchecked. No measured shift was compared for Sn. Measured with Sr alone, in other stacks: the most negative of five caps of unknown dose (Kirsch et al., Applied Physics Letters, 2008), whose shifts were 0.25 to 0.6 V in size (Sivasubramani et al., VLSI Symposium 2007).", "limits": "There is no silicon channel, gate metal or fixed charge, and the layer was put at the interface by hand. The potentials have no explicit long-range electrostatics. PET-MAD's energies favour large dipoles more than r²SCAN's do, so it probably exaggerates differences between layers. The slab's free faces can set its gap. The melt's height is fixed by an assumed volume for each oxide, which the added thickness mostly repeats.", "note": "This is one small glass. Its step scatters from glass to glass by 0.6 to 1.2 V, depending on the layer, so only the mean of many is a prediction. A state's shares are as the DFT code divides it among the atoms, and another division would give other shares.", "zero_of_the_shifts": "The blank only adds HfO₂ to HfO₂, which should shift nothing, yet its vacuum step lies 0.26 ± 0.05 V from that of the stack with no layer, for an unknown cause. So the zero of these shifts is unsure by about that much, and those from the blank were mostly more negative than the measured ones.", "threshold_shift_of_all_cells_V": {"mean": -0.624, "standard_error": 0.077, "cells": 123, "mean_from_the_stack_with_no_layer": -0.378}, "left_out_of_the_mean_because": "the gap was under 0.2 eV", "r2SCAN": {"vacuum_step_hafnia_less_silica_eV": -0.409, "slab_gap_eV": 0.052, "highest_filled_state_shares": {"O": 0.95, "Si": 0.0, "Hf": 0.04, "Sn": 0.01, "Sr": 0.0}, "lowest_empty_state_shares": {"O": 0.56, "Si": 0.04, "Hf": 0.0, "Sn": 0.39, "Sr": 0.0}, "threshold_shift_V": -1.111, "largest_force_left_eV_per_angstrom": 0.199, "dopants": {"Sn": {"effective_coordination_number": 4.08, "oxygen_bond_angstrom": 1.981, "share_of_its_oxygens_on_Si": 0.53, "share_of_its_oxygens_on_Hf": 0.47}, "Sr": {"effective_coordination_number": 5.04, "oxygen_bond_angstrom": 2.536, "share_of_its_oxygens_on_Si": 0.72, "share_of_its_oxygens_on_Hf": 0.5}}, "Si_O_Si_bridges": 39, "oxygens_on_one_Si": 18, "O_O_bonds": 0}, "structure_from_the_learned_potentials": {"cell_angstrom": [10.5, 10.5, 29.0], "elements": "O Si O Si O O O Si O O Si Si O O Si Si O Si O Si O O O O O O Si O O Si Si O Si O O O O O O O O O Si O Si Si Si Si O O O O O O O O Si Si O O O O Si Si O O Si O O O O Si O O Hf O Hf O O O O O O O Hf Hf O Hf O O O O O O O O O O O Hf O Hf O O O Hf Hf O Hf O Hf O O O O Hf O O O O O Hf Hf Hf O Hf O Hf O O O O O Hf Hf O Hf Hf Hf O Hf O Hf O O Sn O O O Sn O O O Sr O Sn O O O Sr Sn Sr Sr O", "tags": "10011010111001110001011000111001110010000001100101111000100010110011111012112111111111122212211122222221211122212221212122211111222121122221112211111111111111111111", "positions_angstrom": [[6.056, 1.78, 12.496], [8.084, 5.656, 6.468], [2.458, 1.23, 7.664], [8.82, 1.103, 14.275], [4.181, 6.249, 9.812], [4.621, 7.228, 5.373], [1.581, 0.81, 10.18], [8.967, 0.831, 7.052], [6.37, 6.692, 12.567], [5.53, 9.185, 13.125], [2.416, 2.104, 10.957], [7.81, 8.662, 6.669], [7.625, 8.585, 8.303], [8.393, 6.23, 10.676], [6.404, 8.267, 12.186], [6.704, 9.317, 9.446], [8.011, 5.58, 8.096], [2.859, 3.557, 5.635], [8.404, 7.239, 6.141], [2.382, 7.268, 14.111], [5.014, 1.647, 7.111], [1.628, 8.349, 13.202], [6.779, 3.894, 11.231], [6.356, 9.006, 6.037], [0.539, 3.223, 7.833], [4.599, 8.04, 7.836], [5.731, 2.577, 11.102], [9.192, 4.145, 9.962], [1.216, 6.285, 14.772], [5.016, 5.669, 5.787], [3.93, 6.607, 8.263], [8.058, 8.754, 12.271], [1.241, 7.382, 9.118], [2.236, 3.184, 9.727], [9.648, 1.973, 6.104], [4.716, 5.544, 7.365], [10.026, 9.844, 10.832], [10.43, 6.488, 8.82], [6.643, 5.344, 5.703], [5.637, 10.237, 8.626], [2.336, 6.854, 8.02], [2.965, 3.714, 7.246], [6.07, 1.26, 8.258], [4.083, 2.259, 11.085], [7.678, 5.742, 16.608], [10.417, 3.417, 6.314], [4.815, 8.59, 6.307], [8.6, 10.129, 11.548], [9.85, 0.458, 8.347], [6.078, 8.364, 10.566], [7.612, 2.139, 14.563], [9.17, 4.645, 12.636], [1.563, 7.038, 10.673], [3.967, 4.629, 5.04], [7.546, 1.38, 7.61], [0.984, 8.976, 8.912], [6.116, 2.475, 13.999], [3.644, 0.997, 6.522], [3.87, 9.921, 6.092], [9.304, 4.615, 6.083], [1.825, 2.337, 12.394], [1.226, 3.705, 5.331], [9.101, 5.651, 9.287], [8.28, 4.608, 11.311], [8.76, 9.914, 6.264], [3.258, 1.998, 5.275], [0.391, 10.362, 9.524], [5.029, 1.767, 14.994], [6.081, 2.16, 9.579], [8.811, 0.759, 12.675], [7.582, 10.419, 10.322], [2.073, 2.758, 8.199], [3.402, 8.089, 15.082], [3.241, 9.125, 22.138], [6.779, 3.718, 19.351], [8.412, 2.606, 20.228], [1.489, 8.01, 22.424], [4.266, 5.564, 15.605], [8.863, 0.015, 19.872], [0.237, 1.849, 17.849], [8.134, 5.241, 19.869], [9.934, 9.5, 17.535], [3.087, 1.425, 18.234], [4.47, 7.362, 17.827], [2.982, 0.472, 19.958], [3.186, 7.195, 19.522], [4.787, 10.124, 16.63], [10.239, 0.098, 23.526], [8.488, 4.195, 23.953], [4.987, 4.194, 23.96], [0.95, 10.416, 19.957], [8.491, 1.389, 23.901], [1.491, 9.449, 23.95], [4.874, 0.105, 20.297], [6.972, 6.467, 15.312], [4.145, 3.408, 17.41], [10.238, 9.125, 22.137], [8.488, 9.447, 23.952], [4.988, 6.638, 23.903], [3.24, 5.345, 23.529], [10.236, 1.348, 21.942], [3.241, 0.094, 23.529], [1.486, 6.639, 23.895], [0.491, 4.646, 18.814], [1.485, 1.39, 23.899], [10.183, 1.564, 19.773], [9.962, 5.888, 19.961], [3.054, 5.227, 18.79], [6.739, 0.096, 23.529], [3.241, 3.875, 22.138], [8.487, 2.759, 22.427], [4.931, 7.751, 20.405], [6.735, 3.876, 22.139], [3.241, 1.348, 21.946], [4.989, 9.446, 23.956], [4.721, 5.353, 17.476], [6.734, 6.599, 21.947], [1.553, 2.491, 20.231], [6.736, 9.127, 22.137], [10.061, 7.022, 18.39], [10.238, 6.597, 21.942], [8.488, 8.01, 22.426], [6.737, 5.344, 23.53], [10.164, 8.926, 19.378], [1.92, 10.278, 16.009], [3.151, 8.871, 16.937], [2.994, 9.197, 18.967], [6.765, 7.174, 19.625], [1.492, 4.197, 23.952], [3.24, 6.598, 21.945], [4.992, 1.389, 23.905], [8.665, 7.79, 20.368], [8.49, 6.636, 23.896], [0.622, 5.876, 16.924], [2.135, 3.403, 18.268], [10.24, 3.873, 22.137], [4.989, 8.008, 22.428], [1.49, 2.759, 22.425], [10.24, 5.345, 23.526], [9.231, 5.433, 16.293], [6.729, 0.439, 19.85], [5.682, 5.422, 19.354], [4.988, 2.758, 22.429], [6.737, 1.35, 21.945], [6.768, 4.476, 17.201], [4.821, 1.569, 17.041], [8.805, 10.318, 15.269], [3.503, 6.397, 13.14], [1.508, 4.092, 16.511], [0.104, 0.442, 16.382], [7.429, 6.919, 17.72], [1.921, 7.322, 17.427], [10.248, 1.741, 14.795], [10.068, 7.203, 12.524], [5.342, 2.829, 20.339], [2.93, 5.581, 11.227], [5.852, 4.026, 13.804], [6.785, 9.168, 18.968], [1.28, 7.634, 20.306], [7.057, 8.998, 16.512], [5.419, 5.916, 14.102], [0.666, 3.806, 13.997], [3.506, 10.279, 13.787], [6.503, 1.676, 18.204]]}, "structure_after_r2SCAN": {"cell_angstrom": [10.5, 10.5, 29.0], "elements": "O Si O Si O O O Si O O Si Si O O Si Si O Si O Si O O O O O O Si O O Si Si O Si O O O O O O O O O Si O Si Si Si Si O O O O O O O O Si Si O O O O Si Si O O Si O O O O Si O O Hf O Hf O O O O O O O Hf Hf O Hf O O O O O O O O O O O Hf O Hf O O O Hf Hf O Hf O Hf O O O O Hf O O O O O Hf Hf Hf O Hf O Hf O O O O O Hf Hf O Hf Hf Hf O Hf O Hf O O Sn O O O Sn O O O Sr O Sn O O O Sr Sn Sr Sr O", "tags": "10011010111001110001011000111001110010000001100101111000100010110011111012112111111111122212211122222221211122212221212122211111222121122221112211111111111111111111", "positions_angstrom": [[6.047, 1.581, 12.38], [8.084, 5.656, 6.468], [2.458, 1.23, 7.664], [8.704, 0.663, 14.238], [4.173, 6.04, 9.787], [4.621, 7.228, 5.373], [1.531, 0.945, 10.19], [8.967, 0.831, 7.052], [6.195, 6.501, 12.419], [5.452, 8.971, 13.03], [2.354, 2.261, 10.93], [7.81, 8.662, 6.669], [7.625, 8.585, 8.303], [8.262, 6.185, 10.654], [6.323, 8.096, 12.059], [6.666, 9.272, 9.418], [8.011, 5.58, 8.096], [2.859, 3.557, 5.635], [8.404, 7.239, 6.141], [2.035, 6.845, 14.004], [5.014, 1.647, 7.111], [1.087, 7.781, 13.147], [6.674, 3.868, 11.188], [6.356, 9.006, 6.037], [0.539, 3.223, 7.833], [4.599, 8.04, 7.836], [5.689, 2.53, 11.107], [9.194, 4.148, 9.984], [1.033, 5.835, 14.817], [5.016, 5.669, 5.787], [3.93, 6.607, 8.263], [7.971, 8.559, 12.171], [1.216, 7.394, 9.072], [2.305, 3.351, 9.686], [9.648, 1.973, 6.104], [4.716, 5.544, 7.365], [10.029, 9.823, 10.793], [10.43, 6.488, 8.82], [6.643, 5.344, 5.703], [5.637, 10.237, 8.626], [2.336, 6.854, 8.02], [2.965, 3.714, 7.246], [6.07, 1.26, 8.258], [4.008, 2.343, 11.172], [7.611, 5.391, 16.43], [10.417, 3.417, 6.314], [4.815, 8.59, 6.307], [8.581, 9.937, 11.497], [9.85, 0.458, 8.347], [5.983, 8.256, 10.455], [7.461, 1.636, 14.607], [8.908, 4.563, 12.687], [1.637, 7.022, 10.597], [3.967, 4.629, 5.04], [7.546, 1.38, 7.61], [0.984, 8.976, 8.912], [6.056, 2.133, 13.942], [3.644, 0.997, 6.522], [3.87, 9.921, 6.092], [9.304, 4.615, 6.083], [1.671, 2.899, 12.191], [1.226, 3.705, 5.331], [9.074, 5.664, 9.312], [8.178, 4.587, 11.273], [8.76, 9.914, 6.264], [3.258, 1.998, 5.275], [0.368, 10.374, 9.52], [4.862, 1.465, 14.829], [5.97, 2.132, 9.578], [8.745, 0.566, 12.622], [7.549, 10.316, 10.317], [2.073, 2.758, 8.199], [3.162, 7.676, 14.818], [3.086, 8.67, 21.966], [6.651, 3.238, 19.126], [8.225, 2.106, 20.027], [1.334, 7.556, 22.251], [4.234, 5.281, 15.376], [8.725, -0.452, 19.697], [0.108, 1.393, 17.714], [7.982, 4.75, 19.679], [9.758, 9.033, 17.353], [2.988, 0.995, 18.072], [4.358, 6.95, 17.628], [2.825, 0.036, 19.81], [3.017, 6.773, 19.375], [4.653, 9.731, 16.341], [10.084, -0.357, 23.354], [8.333, 3.741, 23.78], [4.832, 3.74, 23.788], [0.806, 9.95, 19.755], [8.336, 0.935, 23.729], [1.336, 8.995, 23.778], [4.729, -0.34, 20.103], [7.074, 6.206, 15.065], [4.025, 3.001, 17.207], [10.083, 8.671, 21.965], [8.333, 8.993, 23.78], [4.834, 6.183, 23.73], [3.085, 4.89, 23.356], [10.081, 0.893, 21.77], [3.086, -0.36, 23.357], [1.331, 6.184, 23.723], [0.377, 4.188, 18.743], [1.33, 0.936, 23.727], [10.031, 1.097, 19.631], [9.782, 5.413, 19.849], [2.904, 4.833, 18.572], [6.584, -0.359, 23.356], [3.086, 3.421, 21.965], [8.332, 2.305, 22.254], [4.774, 7.269, 20.222], [6.58, 3.422, 21.967], [3.086, 0.894, 21.774], [4.834, 8.992, 23.784], [4.588, 4.945, 17.29], [6.579, 6.144, 21.774], [1.43, 2.008, 20.055], [6.582, 8.672, 21.964], [9.914, 6.541, 18.26], [10.084, 6.143, 21.77], [8.333, 7.556, 22.254], [6.582, 4.89, 23.358], [10.012, 8.463, 19.229], [1.824, 9.841, 15.858], [3.074, 8.405, 16.783], [2.882, 8.774, 18.771], [6.607, 6.733, 19.475], [1.337, 3.742, 23.78], [3.085, 6.144, 21.773], [4.837, 0.934, 23.732], [8.521, 7.315, 20.194], [8.335, 6.182, 23.724], [0.54, 5.437, 16.914], [2.013, 2.952, 18.15], [10.085, 3.419, 21.965], [4.834, 7.554, 22.255], [1.336, 2.305, 22.253], [10.085, 4.89, 23.353], [9.165, 5.095, 16.055], [6.583, 0.045, 19.741], [5.561, 4.954, 19.097], [4.833, 2.304, 22.257], [6.582, 0.896, 21.772], [6.67, 4.12, 16.891], [4.683, 1.154, 16.891], [8.732, 9.756, 15.022], [3.147, 5.869, 12.971], [1.348, 3.623, 16.416], [0.032, -0.02, 16.294], [7.308, 6.528, 17.543], [1.798, 6.927, 17.291], [10.109, 1.31, 14.786], [9.318, 6.874, 13.554], [5.238, 2.344, 20.113], [2.803, 5.564, 11.08], [5.944, 3.711, 13.776], [6.629, 8.73, 18.869], [1.131, 7.205, 20.134], [6.996, 8.72, 16.516], [5.48, 5.588, 13.986], [0.279, 3.526, 14.083], [3.535, 9.96, 13.871], [6.394, 1.202, 17.984]]}, "run_times": ["melt and quench of 2 cells with the learned potential PET-MAD, 64 runs (164 atoms): 2,154 to 6,388 s each on 4 vCPUs (AMD EPYC, Intel Xeon).", "r²SCAN relaxation, 127 runs (164 atoms): 113 to 1,072 s each on 16 vCPUs (AMD EPYC, Intel Xeon).", "HSE06 single point, 3 runs (164 atoms): 432 to 1,224 s each on 16 vCPUs (AMD EPYC, Intel Xeon)."]}